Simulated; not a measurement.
{"formula": "Ge3TeSe2", "space_group": "P3m1", "property": "self-trapping of a carrier as a small polaron", "of": {"carrier": "electron"}, "method": {"name": "r²SCAN+rVV10 supercell at one k-point, searched from several distortions in PBEsol, with the carrier's self-interaction avoided by taking its energy from an orbital of the distorted, neutral cell and its forces from a run with a twentieth of it", "program": "VASP 6.6.1, with our DFT code for the permittivities", "known_error": "In 34 cases in oxides and halides, of which only three were free holes, it agreed with measurement on whether a carrier traps itself."}, "notes": ["A starting distortion around a single atom was calculated for Ge, and for no other element.", "Only a few of the crystal's bonds and sites were distorted, so a trap elsewhere isn't ruled out.", "The values leave out spin–orbit coupling.", "The remaining notes are on the crystal's structure and ground state.", "Without spin–orbit coupling, a narrow gap in r²SCAN+rVV10 of a compound of Sb, Te, Hg or Tl can be too wide as well as too narrow.", "With spin–orbit coupling a gap in r²SCAN+rVV10 is usually too narrow, so it needn't be nearer the real one than the gap without."], "values": {"trapping_energy_eV": 0.0}, "structure": {"cell": {"a": 4.007, "c": 10.456}, "sites": [["Ge", "1a", 0, 0, 0], ["Ge", "1b", "1/3", "2/3", 0.323], ["Ge", "1c", "2/3", "1/3", 0.6801], ["Te", "1a", 0, 0, 0.4702], ["Se", "1b", "1/3", "2/3", 0.8038], ["Se", "1c", "2/3", "1/3", 0.1246]], "relaxed_in": "r²SCAN+rVV10", "starting_structure": "a calculated one from the Open Quantum Materials Database"}, "ground_state": {"method": "r²SCAN+rVV10", "program": "our DFT code", "energy_above_hull_meV_per_atom": 55, "magnetic_order": "none"}, "notes_on_the_results": {"notes": ["The supercell has 54 atoms, and its images lie 12.0 Å apart. In that cell, at one mean-value k-point, away from Γ, VASP relaxed five starting distortions with PBEsol, in which none bound the electron, and then the likeliest of them with r²SCAN+rVV10. In r²SCAN+rVV10, at that k-point, the undistorted cell's lowest empty orbital is 76% on Ge, 15% on Se and 9% on Te, counting only what lies within spheres about the atoms, which would miss much of it if it is s-like.", "No self-trapped electron was found. From the likeliest starting structure it spread too far to count as localised in both functionals, even when the forces that it exerts on the atoms were artificially increased. So the trapping energy is given as 0. A large polaron, wider than the cell, isn't ruled out."]}, "run_times": {"this_property": ["Our DFT code, r²SCAN single point, 2 runs (6 atoms): 5 s (72 k-points) and 8 s (243 k-points) on 4 vCPUs.", "Our DFT code, r²SCAN single point with band energies (6 atoms, 192 k-points, bands at 124 k-points): 11 s on 16 vCPUs (Intel Xeon).", "Our DFT code, r²SCAN single point with band energies, 2 runs (6 atoms, 192 k-points): 6 s (bands at 15 k-points) and 14 s (bands at 39 k-points) on 4 vCPUs.", "Our DFT code, r²SCAN DFPT Γ-point phonons, permittivity and Born charges with their ground state (6 atoms, 243 k-points, 1,125-point k-mesh for the density and further k-points of its own for the field's response): 12 min on 4 vCPUs (Intel Xeon Platinum 8488C)."]}}